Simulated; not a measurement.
{"formula": "InGa7Sb8", "space_group": "F-43m", "property": "core-level shift in X-ray photoemission", "of": {"line": "In 3d", "reference": "indium, in space group 139"}, "method": {"name": "r²SCAN without spin–orbit coupling, with a core electron taken out of one atom in a supercell of 64 atoms, and the valence electrons relaxed (ΔSCF). Our own script subtracts the reference crystal's result", "program": "VASP 6.6.1, with our DFT code and pydefect 0.10.1 for a charged supercell's images", "known_error": "In our tests on 31 lines of mostly covalent crystals with a gap and no oxygen or halogen, it missed the measured shifts by 0.3 eV on average, usually too high, and by about 0.9 in diamond, AlN and ZnS, while in ionic oxides most shifts were about 1 eV too high."}, "notes": ["The hole leaves the supercell charged. The screening part includes a correction of +0.10 eV for its periodic images, with the electrons' permittivity of 15.9 that our DFT code gives in r²SCAN.", "Counted from the valence band's top, as the known error's measurements of such crystals are too, a shift tells as much of that top as of the atom's charge. Counted from the Fermi level, as most spectra are, the line would lie higher by up to that top's real distance from the conduction band. The top is r²SCAN's, whose error differs between kinds of state, so a small shift between two crystals with unlike tops may be the functional's.", "If the valence band's top is mainly of the p states of Sb, spin–orbit coupling would raise it, and the shift with it, by tenths of an eV.", "A positive shift is a higher binding energy than the reference's. The initial-state part is from the level's depth in the ground state, and the screening part is positive where the hole is screened less well than in the reference. Satellites, vibrations and surfaces are left out.", "The level's depth is from the crystal's own cell, and the screening part from two runs of the supercell with the same settings, with the hole and without. There the hole's atom is a species of its own, and the others may have softer PAW files.", "The reference was calculated at its measured structure.", "The remaining notes are on the crystal's structure and ground state.", "With spin–orbit coupling a gap in r²SCAN+rVV10 is usually too narrow, so it needn't be nearer the real one than the gap without."], "caution": "The crystal's structure or ground state is in some doubt; see the notes after the results.", "values": {"binding_energy_from_the_valence_band_top_eV": 444.09, "binding_energy_shift_eV": 0.19, "initial_state_part_eV": -0.18, "screening_part_eV": 0.37, "counted_from": "the valence band's top", "reference_counted_from": "the Fermi level"}, "structure": {"cell": {"a": 12.317}, "sites": [["In", "4a", 0, 0, 0], ["Ga", "4b", 0.5, 0.5, 0.5], ["Ga", "24g", 0.0002, 0.25, 0.25], ["Sb", "16e", 0.375, 0.375, 0.375], ["Sb", "16e", 0.8707, 0.8707, 0.8707]], "relaxed_in": "r²SCAN+rVV10", "starting_structure": "an ordered model of a disordered alloy, made by putting other elements into a structure from the Materials Project or the Crystallography Open Database and relaxing it with the learned potential PET-OMat"}, "ground_state": {"method": "r²SCAN+rVV10", "program": "our DFT code", "energy_above_hull_meV_per_atom": 10, "magnetic_order": "none"}, "notes_on_the_results": {"notes": ["The remaining notes are on the crystal's structure and ground state.", "In r²SCAN+rVV10, a gap as narrow as this crystal's is often half the real one, or less."]}, "run_times": {"this_property": ["Our DFT code, r²SCAN DFPT permittivity and Born charges with their ground state (16 atoms, 4×4×4 k-mesh, 7×7×7 k-mesh for the density and further k-points of its own for the field's response): 1.7 min on 16 vCPUs (AMD EPYC).", "pydefect, image-charge correction: 2 s on 4 vCPUs (AMD EPYC).", "Its runs, timed or not, include those on its reference."]}}